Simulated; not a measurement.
{"material": "amorphous La₄₅Hf₂₇Si₂₀Al₈ oxide", "family": "amorphous high-κ oxides", "design": {"base": "La", "second": "Si", "second_percent": 20, "third": "Al", "third_percent": 8, "fourth": "Hf", "fourth_percent": 27, "nitrogen": 0}, "nominal_atomic_percent": {"Al": 2.93, "Hf": 9.87, "La": 16.45, "O": 63.44, "Si": 7.31}, "method": "One cell of this glass, which learned potentials quenched from the melt and DFT then relaxed. One cell's values scatter about the glass's. Springs kept the hot anions from pairing. So fast a quench leaves more disorder than a real glass has, and the composition may really crystallise or unmix. VASP then calculated the cells in r²SCAN+rVV10 at one k-point, without spin. A cell counts as relaxed if no force is over 0.15 eV/Å. A learned potential proposes how the ions follow a strain or a field, and directions in which it slides are pinned. That can leave one cell's modulus a fifth too high. The moduli are Voigt's averages, an upper bound. Neighbours are counted within 1.32 times the cation's usual distance to its three nearest anions, and their means are over the cations. The mean bond length averages each kind of bond's median. The formation energy is from the elements' crystals and molecules, whose runs had their own cutoff and k-meshes, with no correction. The electrons' responses are plain r²SCAN's. The spectrum is of independent electrons on a finer mesh, with the empty bands raised by HSE06's shift. Tauc's line is fitted where α is 30,000 to 200,000 per cm, and no gap is given where it ends well below the cells' lowest transitions. The index is at 633 nm, from ε∞ in a finite field, with that spectrum's dispersion.", "check_against_measurements": {"summary": "Against measurements on dense films and bulk glasses of oxides and oxynitrides, this method's mean error, and its root-mean-square error in a change, were: density 1% low and 5% (45 cases); Young's modulus 18% low and 21% (29 cases); index 1% high and 3% (34 cases); dielectric constant κ 3% low and 37% (76 cases); Tauc gap 13% low and 23% (31 cases, and 1 with no value). Over amorphous materials of all sorts, they were 1% high and 2% for 50 bond lengths, and 1% high and 13% for 53 coordination numbers. No formation energy or thermal conductivity was compared.", "properties": {"density": {"bar": "met", "least_change_taken_as_resolved": "12%"}, "Young's modulus": {"bar": "missed, with an error in a change of 21% (23% among films), against a bar of 11% and 64% for predicting no change", "least_change_taken_as_resolved": "26%"}, "refractive index": {"bar": "missed, with an error in a change of 4.1% among films, against a bar of 3.5% and 19% for predicting no change", "least_change_taken_as_resolved": "7%"}, "dielectric constant κ": {"bar": "missed, with an error in a change of 37% (45% among films), against a bar of 15% and 90% for predicting no change", "least_change_taken_as_resolved": "57%"}, "Tauc gap": {"bar": "missed, with an error in a change of 23%, against a bar of 9% and 39% for predicting no change", "least_change_taken_as_resolved": "26%"}, "mean bond length": {"bar": "missed, with an error in a change of 2.7% among films, against a bar of 2% and 22% for predicting no change", "least_change_taken_as_resolved": "4%"}, "mean coordination number": {"bar": "missed, with an error in a change of 13% (15% among films), against a bar of 10% and 69% for predicting no change", "least_change_taken_as_resolved": "17%"}}}, "known_limit": "In the comparison with measurements, five of nine films with much La or Zr had a calculated κ of 1.6 to 1.8 times the measured one, though two of LaLuO₃ had a third too little. So a rise in κ that comes from adding either may not be real.", "atoms_in_the_cell": {"Al": 3, "Hf": 10, "La": 17, "O": 64, "Si": 7}, "density_g_per_cm3": 6.215, "youngs_modulus_gpa": 97.955, "mean_coordination": 6.054, "mean_bond_length_angstrom": 2.248, "formation_energy_ev_per_atom": -3.6, "static_dielectric_constant": 17.205, "refractive_index": 1.935, "tauc_gap_ev": 5.81, "bulk_modulus_gpa": 79.951, "shear_modulus_gpa": 37.797, "electronic_dielectric_constant": 3.652, "hse06_gap_between_levels_at_gamma_ev": 5.533, "failures": [], "structure_from_the_learned_potential": {"cubic_cell_side_angstrom": 11.345, "positions_angstrom": {"Al": [[3.588, 8.463, 4.861], [9.593, 1.698, 4.768], [4.197, 1.701, 7.996]], "Hf": [[4.551, 4.999, 3.738], [10.5, 1.943, 7.973], [5.701, 10.671, 0.252], [1.003, 9.771, 7.341], [7.451, 8.956, 8.859], [7.587, 1.369, 9.042], [9.852, 4.818, 3.596], [9.985, 7.205, 9.107], [7.03, 4.923, 9.483], [2.485, 11.282, 10.578]], "La": [[6.517, 10.919, 3.752], [9.096, 10.071, 6.22], [6.782, 2.923, 5.842], [4.21, 5.383, 7.14], [8.739, 8.518, 1.98], [1.076, 10.152, 2.394], [4.506, 9.859, 7.722], [1.97, 7.917, 10.171], [0.894, 6.797, 5.295], [1.618, 2.97, 5.632], [4.431, 7.945, 1.969], [6.645, 2.615, 1.069], [10.031, 4.416, 11.331], [10.336, 10.636, 10.225], [3.685, 1.945, 2.605], [7.142, 7.22, 5.147], [3.251, 4.738, 0.043]], "O": [[1.945, 5.498, 9.351], [6.559, 5.057, 0.324], [5.453, 0.559, 1.905], [5.789, 9.703, 9.753], [1.007, 3.503, 0.252], [2.406, 10.028, 8.97], [3.814, 0.973, 9.535], [10.505, 0.885, 3.452], [11.103, 6.753, 10.974], [6.626, 9.083, 6.977], [9.598, 1.481, 9.709], [3.058, 3.747, 4.054], [4.885, 5.32, 9.553], [10.003, 10.653, 1.402], [2.544, 8.776, 6.393], [4.238, 7.36, 11.021], [1.845, 5.11, 6.745], [3.666, 3.173, 7.269], [7.5, 3.123, 10.138], [11.23, 6.208, 7.803], [5.25, 8.14, 4.193], [3.721, 10.253, 0.455], [0.815, 1.17, 10.285], [1.758, 1.008, 1.232], [11.043, 5.452, 1.912], [8.897, 3.302, 4.541], [8.185, 0.679, 5.168], [11.122, 8.092, 2.111], [8.998, 5.472, 9.5], [10.509, 1.872, 1.017], [1.062, 9.868, 0.001], [8.848, 7.925, 7.646], [6.794, 6.474, 2.681], [6.943, 0.667, 10.849], [8.993, 8.677, 10.232], [8.623, 2.289, 7.453], [5.937, 1.412, 7.79], [6.619, 7.105, 9.509], [3.252, 6.607, 4.951], [8.663, 6.56, 0.83], [6.588, 4.458, 7.655], [0.107, 8.713, 8.772], [8.143, 9.232, 4.197], [1.877, 6.919, 1.01], [9.312, 6.498, 4.295], [4.332, 10.206, 5.189], [2.617, 8.843, 3.399], [5.781, 5.253, 5.325], [4.091, 5.717, 1.989], [4.16, 7.566, 8.451], [8.3, 10.784, 8.516], [11.212, 9.111, 5.855], [0.204, 4.643, 4.591], [10.889, 1.837, 5.951], [0.323, 3.57, 8.24], [2.412, 0.661, 4.354], [8.46, 4.325, 1.95], [11.142, 11.324, 7.846], [3.289, 0.561, 6.855], [8.166, 1.076, 2.243], [4.962, 1.282, 4.821], [6.522, 9.406, 1.513], [4.282, 2.879, 0.608], [5.647, 3.441, 3.165]], "Si": [[3.704, 0.354, 5.278], [5.01, 6.962, 9.689], [0.283, 6.824, 1.232], [9.712, 0.782, 2.035], [0.986, 5.065, 8.134], [7.507, 5.648, 1.492], [0.713, 1.941, 0.379]]}}, "structure_relaxed_by_dft": {"cubic_cell_side_angstrom": 11.333, "positions_angstrom": {"Al": [[3.665, 8.534, 4.875], [9.619, 1.661, 4.723], [4.196, 1.714, 8.059]], "Hf": [[4.763, 4.999, 3.69], [10.52, 1.946, 7.917], [5.652, 10.646, 0.262], [1.01, 9.756, 7.32], [7.428, 8.958, 8.851], [7.614, 1.386, 9.042], [9.842, 4.818, 3.565], [9.941, 7.198, 9.088], [6.996, 4.902, 9.501], [2.476, 11.234, 10.609]], "La": [[6.442, 10.816, 3.784], [9.116, 10.074, 6.218], [6.827, 2.882, 5.834], [4.23, 5.355, 7.116], [8.723, 8.554, 1.962], [1.051, 10.159, 2.41], [4.48, 9.901, 7.765], [1.944, 7.888, 10.131], [1.046, 6.88, 5.138], [1.637, 3.045, 5.644], [4.325, 7.895, 1.969], [6.651, 2.552, 1.052], [9.979, 4.367, 11.288], [10.342, 10.612, 10.171], [3.695, 2.002, 2.645], [7.144, 7.258, 5.196], [3.248, 4.726, 0.028]], "O": [[1.935, 5.508, 9.333], [6.473, 5.008, 0.323], [5.4, 0.532, 1.923], [5.759, 9.649, 9.764], [0.991, 3.508, 0.216], [2.364, 10.008, 8.971], [3.884, 0.845, 9.559], [10.521, 0.82, 3.411], [11.033, 6.783, 10.961], [6.58, 9.108, 6.968], [9.632, 1.494, 9.671], [3.245, 3.784, 4.207], [4.865, 5.306, 9.524], [10.002, 10.625, 1.341], [2.571, 8.786, 6.395], [4.219, 7.321, 11.009], [1.866, 5.219, 6.704], [3.588, 3.194, 7.411], [7.598, 3.126, 10.174], [11.177, 6.192, 7.827], [5.332, 8.348, 4.115], [3.68, 10.166, 0.506], [0.848, 1.157, 10.255], [1.768, 1.021, 1.237], [10.988, 5.443, 1.869], [8.944, 3.268, 4.492], [8.204, 0.659, 5.152], [11.108, 8.07, 2.157], [8.955, 5.473, 9.515], [10.501, 1.863, 0.995], [1.045, 9.85, 0.006], [8.792, 7.917, 7.615], [6.558, 6.239, 2.753], [6.911, 0.643, 10.813], [8.954, 8.676, 10.218], [8.632, 2.273, 7.421], [5.934, 1.424, 7.822], [6.606, 7.082, 9.471], [3.444, 6.685, 4.952], [8.491, 6.605, 0.901], [6.567, 4.369, 7.693], [0.073, 8.708, 8.746], [8.167, 9.23, 4.189], [1.852, 6.934, 0.988], [9.176, 6.472, 4.221], [4.31, 10.255, 5.232], [2.564, 8.82, 3.464], [5.888, 5.237, 5.365], [3.948, 5.656, 2.02], [4.141, 7.563, 8.423], [8.294, 10.784, 8.511], [11.231, 9.077, 5.815], [0.239, 4.727, 4.535], [10.913, 1.83, 5.903], [0.387, 3.566, 8.123], [2.419, 0.728, 4.369], [8.433, 4.305, 1.915], [11.125, 11.3, 7.785], [3.266, 0.618, 6.892], [8.16, 1.038, 2.218], [4.983, 1.314, 4.868], [6.476, 9.363, 1.493], [4.267, 2.857, 0.614], [5.732, 3.377, 3.14]], "Si": [[3.696, 0.42, 5.319], [4.993, 6.955, 9.663], [0.252, 6.825, 1.215], [9.705, 0.758, 1.996], [0.996, 5.093, 8.089], [7.4, 5.592, 1.52], [0.721, 1.939, 0.359]]}}, "run_times": ["melt and quench on the learned potential PET-MAD-S 1.6 (with VASP's single points, to correct its pressure), 6 runs (96 to 104 atoms): 7,924 to 13,511 s each on 4 vCPUs (AMD EPYC).", "r²SCAN+rVV10 relaxation in VASP, 6 runs (96 to 104 atoms): 446 to 2,473 s each on 16 vCPUs (AMD EPYC, Intel Xeon).", "r²SCAN response to a field in VASP, 4 runs (101 to 104 atoms): 1,740 to 4,808 s each on 16 vCPUs (AMD EPYC, Intel Xeon).", "r²SCAN+rVV10 force constants in VASP, 4 runs (101 to 104 atoms): 623 to 1,380 s each on 16 vCPUs (AMD EPYC, Intel Xeon).", "r²SCAN+rVV10 elastic constants in VASP, 6 runs (96 to 104 atoms): 1,791 to 3,587 s each on 16 vCPUs (AMD EPYC, Intel Xeon).", "HSE06 levels in VASP, 4 runs (101 to 104 atoms): 437 to 583 s each on 16 vCPUs (AMD EPYC).", "r²SCAN optical spectrum in VASP, 4 runs (101 to 104 atoms): 640 to 1,254 s each on 16 vCPUs (AMD EPYC, Intel Xeon).", "r²SCAN response to a field in VASP (again, by damped steps, as the Born charges had missed their sum rule) (101 atoms): 2,585 s on 16 vCPUs (Intel Xeon)."]}